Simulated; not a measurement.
{"series": "Capture at the (0/-1) level of H_i in diamond, alone and with a neighbouring defect", "what_changes": "the neighbour", "about": "These values are gathered from the members' own records, and the series may have further members that aren't given here. A pair of members is compared in the methods that have both. The methods disagree on it if two put it in opposite orders, each by more than any stated margin, and it's otherwise too close to tell if one is within that margin. Signs are counted likewise. A percentage is null where the mean size is within the margin. Agreement between methods doesn't show that they're right.", "quantities": [{"quantity": "the level above the valence band, in eV", "methods_and_checks": ["DFT, in supercells of 120 to 224 sites, with the screened hybrid HSE06, r²SCAN with 1/ε∞ of exact exchange (DD-r²SCAN), the middle-range hybrid HISS and plain r²SCAN. Each has its own band edges and its own curves, along the line between the two charges' minima. A small v is a vacancy. HSE06's levels passed their lab check, missing 55 measured ones, mostly in Si, Ge and GaN, by 0.13 eV on average (10% of the gap), while HISS's and r²SCAN's failed it. HSE06's differences within a host missed by 0.14 eV, nearly their own mean size, its only three in oxides were about 0.4 eV too shallow, and no gate oxide or silicon nitride was checked."], "members": [{"member": "H_i", "HSE06": 3.93, "DD-r²SCAN": 4.12, "HISS": 4.45, "r²SCAN": 3.36}, {"member": "v_C–H_i", "note": "Its own record has further notes.", "HSE06": 2.36, "DD-r²SCAN": 2.59, "HISS": 2.88, "r²SCAN": 1.9}, {"member": "Be_C–H_i", "note": "Its own record has further notes.", "HSE06": 0.78, "DD-r²SCAN": 0.92, "HISS": 1.04, "r²SCAN": 0.45}, {"member": "B_C–H_i", "note": "Its own record has further notes.", "HSE06": 4.22, "DD-r²SCAN": 4.2, "HISS": 4.59, "r²SCAN": 3.52}, {"member": "C_i–H_i", "HSE06": 4.24, "DD-r²SCAN": 4.48, "HISS": 4.81, "r²SCAN": 3.7}, {"member": "Mg_C–H_i", "r²SCAN": 1.66}, {"member": "Al_C–H_i", "note": "Its own record has further notes.", "HSE06": 4.41, "DD-r²SCAN": 4.37, "HISS": 4.75, "r²SCAN": 3.7}, {"member": "S_C–H_i", "note": "It's outside the gap in r²SCAN.", "HSE06": 5.24, "DD-r²SCAN": 5.44, "HISS": 5.9, "r²SCAN": 4.55}, {"member": "Sn_C–H_i", "note": "Its own record has further notes.", "HSE06": 3.77, "DD-r²SCAN": 3.98, "HISS": 4.29, "r²SCAN": 3.24}]}, {"quantity": "the mean of the two charges' relaxation energies, in eV", "methods_and_checks": ["DFT, in supercells of 120 to 224 sites, with the screened hybrid HSE06, r²SCAN with 1/ε∞ of exact exchange (DD-r²SCAN), the middle-range hybrid HISS and plain r²SCAN. Each has its own band edges and its own curves, along the line between the two charges' minima. A small v is a vacancy. These missed their lab check: 20 in HSE06, mostly in GaN, were too large by 0.17 eV on average (53% of their mean), as an offset and not a factor, though changes within a host were good to 28%."], "members": [{"member": "H_i", "HSE06": 0.12, "DD-r²SCAN": 0.12, "HISS": 0.13, "r²SCAN": 0.1}, {"member": "v_C–H_i", "note": "Its own record has further notes.", "HSE06": 0.11, "DD-r²SCAN": 0.12, "HISS": 0.13, "r²SCAN": 0.1}, {"member": "Be_C–H_i", "note": "Its own record has further notes.", "HSE06": 0.3, "DD-r²SCAN": 0.32, "HISS": 0.41, "r²SCAN": 0.16}, {"member": "B_C–H_i", "note": "Its own record has further notes. HSE06's, DD-r²SCAN's, HISS's and r²SCAN's rest on an extended curve.", "HSE06": 2.37, "r²SCAN": 2.17}, {"member": "C_i–H_i", "HSE06": 0.06, "DD-r²SCAN": 0.06, "HISS": 0.06, "r²SCAN": 0.06}, {"member": "Mg_C–H_i", "HSE06": 0.14, "r²SCAN": 0.09}, {"member": "Al_C–H_i", "note": "Its own record has further notes. HSE06's, DD-r²SCAN's, HISS's and r²SCAN's rest on an extended curve.", "HSE06": 2.28, "DD-r²SCAN": 2.36, "HISS": 2.63}, {"member": "S_C–H_i", "HSE06": 0.26, "DD-r²SCAN": 0.26, "HISS": 0.33, "r²SCAN": 0.17}, {"member": "Sn_C–H_i", "note": "Its own record has further notes.", "HSE06": 0.32, "DD-r²SCAN": 0.33, "HISS": 0.35, "r²SCAN": 0.29}]}, {"quantity": "the classical barrier to capturing an electron, in eV, where the level is in the gap and the curves give one under 2.5", "methods_and_checks": ["DFT, in supercells of 120 to 224 sites, with the screened hybrid HSE06, r²SCAN with 1/ε∞ of exact exchange (DD-r²SCAN), the middle-range hybrid HISS and plain r²SCAN. Each has its own band edges and its own curves, along the line between the two charges' minima. A small v is a vacancy. These missed their lab check: half of 16 in HSE06 were 0.12 to 2.3 eV where the measured activation energy is under 0.09, so a high one doesn't show that the real capture is slow."], "members": [{"member": "H_i"}, {"member": "v_C–H_i", "note": "Its own record has further notes. HSE06's is over 2.5."}, {"member": "Be_C–H_i", "note": "Its own record has further notes. HSE06's is over 2.5."}, {"member": "B_C–H_i", "note": "Its own record has further notes. HSE06's and r²SCAN's rest on an extended curve."}, {"member": "C_i–H_i", "note": "HSE06's is over 2.5."}, {"member": "Mg_C–H_i", "note": "HSE06's is over 2.5."}, {"member": "Al_C–H_i", "note": "Its own record has further notes. HSE06's, DD-r²SCAN's and HISS's rest on an extended curve."}, {"member": "S_C–H_i", "HSE06": 0.04, "DD-r²SCAN": 0.01, "HISS": 0.03}, {"member": "Sn_C–H_i", "note": "Its own record has further notes. HSE06's and r²SCAN's rest on an extended curve."}]}]}